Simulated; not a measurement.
{"formula": "Ti2Fe21B6", "space_group": "Fm-3m", "property": "magnetocrystalline anisotropy and orbital moments", "method": {"name": "r²SCAN with spin–orbit coupling, by second variation with a local stand-in for r²SCAN's exchange–correlation kernel in the spins' response", "program": "dft", "known_error": "We haven't tested its orbital moments against measurements."}, "notes": ["Orbital moments are means over a site's atoms, within atomic spheres, in second variation, and positive where parallel to the atom's spin.", "The finest k-mesh has 125 points, with 170 empty bands and a smearing of 0.1 eV.", "An element's sites are numbered as they come in the structure.", "The remaining notes are on the crystal's structure and ground state.", "r²SCAN puts the magnetic metals Cr, Fe and Co too low in energy beside many of their compounds, so one that has been made can seem unstable, most of all where that element is among its competing phases.", "r²SCAN can give a metal moments that are too large, or that the real one lacks, and can choose the wrong order."], "structure": {"cell": {"a": 10.712}, "sites": [["Ti", "8c", 0.25, 0.25, 0.25], ["Fe", "4a", 0, 0, 0], ["Fe", "32f", 0.3843, 0.3843, 0.3843], ["Fe", "48h", 0, 0.1721, 0.1721], ["B", "24e", 0.2733, 0, 0]], "relaxed_in": "r²SCAN", "starting_structure": "a calculated one from the Alexandria database"}, "values": {"anisotropy_constant_MJ_per_m3": null, "spin_magnetisation_T": 1.83, "orbital_moments_μB": {"spins along a": {"Ti": -0.02, "Fe1": 0.049, "Fe2": 0.048, "Fe3": 0.05}}}, "ground_state": {"method": "r²SCAN", "program": "dft", "energy_above_hull_meV_per_atom": 75, "magnetic_order": "ferrimagnetic"}, "notes_on_the_results": {"notes": ["Spin–orbit coupling is added to the collinear state by second variation. In r²SCAN the spin moments within atomic spheres are Ti −1.00, Fe1 3.01, Fe2 2.31, Fe3 2.64, B −0.21 μB.", "The crystal and its order are cubic, so to second order in the coupling no direction is favoured. The fourth-order constant that is left isn't calculated. In a metal it is usually some hundredths of a MJ/m³, but can be much more where an atom has a large orbital moment."]}, "run_times": {"this_property": ["r²SCAN single point with force-theorem magnetic anisotropy (29 atoms, 5×5×5 k-mesh, spin-polarised): 99 s on 16 vCPUs (Intel Xeon)."]}}